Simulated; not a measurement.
{"formula": "MnB4O7", "space_group": "Cmcm", "property": "refractive index and optical absorption", "method": {"name": "r²SCAN+U by independent particles, moved to HSE06's gap, without excitons, local fields, phonons or spin–orbit coupling", "program": "dft", "known_error": "We have no test on magnets, and in our tests on 54 other crystals with direct gaps over 1.2 eV, it missed the refractive index measured below the gap by 3% on average."}, "notes": ["In a magnet one shift for all transitions is crude, and those within an ion's own shell, which colour many such crystals, are missing.", "The onsets share the error of HSE06's gap. We have no test on such salts of divalent manganese, and in our tests on ten ionic halides without moments, to which it gave 4 to 6 eV, HSE06 was 1.1 to 2.6 eV narrower than the measured band gap.", "The remaining notes are on the crystal's structure and ground state.", "A real form can lie above another if it is made at high pressure or temperature. DFT can also misrank two forms, as r²SCAN puts rutile above anatase, and hcp Co above bcc.", "In our tests on oxides of divalent Mn or Ni, the gap in r²SCAN with a U was mostly too narrow, by up to 1.8 eV.", "r²SCAN+U can choose the wrong magnetic order, or give one to a crystal that really has none."], "caution": "Some of these results are doubtful; see the notes after them.", "structure": {"cell": {"a": 10.888, "b": 6.65, "c": 5.191}, "sites": [["Mn", "4c", 0, 0.2223, 0.25], ["B", "8e", 0.293, 0, 0], ["B", "8g", 0.1194, 0.7966, 0.25], ["O", "4c", 0, 0.9015, 0.25], ["O", "8g", 0.2156, 0.9737, 0.25], ["O", "16h", 0.1331, 0.3222, 0.5234]], "relaxed_in": "r²SCAN+U (U = 1.7 eV on Mn)", "starting_structure": "a calculated one from the Materials Project"}, "values": {"refractive_index_at_long_wavelengths": 1.72, "electronic_permittivity": 2.97, "refractive_index_at_589_nm": 1.73, "refractive_index_at_589_nm_by_polarisation": {"along a": 1.72, "along b": 1.73, "along c": 1.75}, "birefringence_at_long_wavelengths": 0.028, "birefringence_at_589_nm": 0.029, "abbe_number": 93, "onset_of_direct_absorption_at_1_per_μm_eV": 6.68, "onset_above_band_gap_eV": 0.11, "onset_of_direct_absorption_at_10_per_μm_eV": 8.13, "direct_absorption_at_589_nm_per_μm": 0, "efficiency_of_an_ideal_solar_cell_0.5_μm_thick_by_direct_absorption_percent": 0.0}, "ground_state": {"method": "r²SCAN+U", "program": "dft", "energy_above_hull_meV_per_atom": 31, "magnetic_order": "antiferromagnetic"}, "notes_on_the_results": {"notes": ["Every transition is moved up by 1.20 eV, which makes the least direct gap 6.57 eV, as in HSE06. That is also its band gap.", "The transition across r²SCAN+U's least direct gap is forbidden or nearly so: its Kane energy 2|p|²/m is under 0.01 eV. The first transition at that point whose mean Kane energy is 1 eV or more lies 2.16 eV higher.", "Some polarisation reaches 1 per μm at 6.67 eV, but from 7.00 to 7.39 eV none does, and only at 7.52 eV do they all. By axis, it is first reached at 6.90 eV along a, 7.39 eV along b and 6.67 eV along c.", "A weaker band lies below the main absorption, and the onset at 1 per μm may be either's.", "The remaining notes are on the crystal's structure and ground state.", "The crystal lies 31 meV per atom above another structure of this formula, one from the Materials Project in space group Pbca."]}, "run_times": {"this_property": ["HSE06 single point (48 atoms, 18 k-points, spin-polarised): 3.9 min on 16 vCPUs (AMD EPYC).", "r²SCAN+U single point with independent-particle optics, 2 runs (48 atoms, 96 k-points, spin-polarised): 20 s (1 k-point for the optics, 92 empty bands) and 23 min (122 empty bands) on 16 vCPUs (AMD EPYC).", "Together these used 7.2 vCPU-hours."]}}